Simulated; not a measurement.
{"formula": "Cu2InS3", "space_group": "Cc", "property": "plasma frequency and Fermi velocity", "method": {"name": "r²SCAN", "program": "The DFT code and BoltzTraP2 26.3.1", "known_error": "In our tests on 28 metals, its plasma frequencies missed the measured ones by 13% in the median and were mostly too high, most of all in the magnets Fe and FeSn, at 1.7 and 2.6 times the measured."}, "notes": ["BoltzTraP2 interpolated the bands from 282 irreducible k-points. The sums over the Fermi surface are at 300 K, without spin–orbit coupling. The plasma frequency is Drude's, unscreened. All electrons are taken to have one mean free path λ, which isn't calculated. Correlations that make electrons heavier are left out."], "structure": {"cell": {"a": 6.645, "b": 11.49, "c": 6.598, "beta": 109.32}, "sites": [["Cu", "4a", 0, 0.0809, 0], ["Cu", "4a", 0.0132, 0.2457, 0.5015], ["In", "4a", 0.0154, 0.4081, 0.0115], ["S", "4a", 0.3698, 0.0927, 0.1112], ["S", "4a", 0.374, 0.2655, 0.6374], ["S", "4a", 0.4085, 0.4164, 0.1377]], "relaxed_in": "r²SCAN", "starting_structure": "a calculated one from the Alexandria database"}, "values": {"plasma_frequency_eV": 2.64, "rms_fermi_velocity_1e5_m_per_s": 3.29, "resistivity_times_mean_free_path_1e-16_ohm_m2": 25.0, "lowest_plasma_frequency_eV": 2.28, "highest_plasma_frequency_eV": 3.07, "resistivity_times_mean_free_path_along_best_axis_1e-16_ohm_m2": 18.8, "resistivity_times_mean_free_path_along_worst_axis_1e-16_ohm_m2": 32.9}, "ground_state": {"method": "r²SCAN", "program": "dft", "energy_above_hull_meV_per_atom": 0, "magnetic_order": "none"}, "notes_on_the_results": {"notes": ["The plasma frequency is 3.07 eV at 9° from c, 2.52 at 9° from the normal to the bc plane and 2.28 along b, with a root mean square of 2.64. On their own k-mesh, these sums have 0.49 states per eV and atom at the Fermi level.", "The resistivity times λ is 18.8 × 10⁻¹⁶ Ω m² at 10° from c, 27.4 at 10° from the normal to the bc plane and 32.9 along b, with a harmonic mean of 25.0."]}, "run_times": {"this_property": ["r²SCAN single point with band energies, 3 runs (12 atoms, 192 k-points): from 20 s (bands at 94 k-points) to 41 s (bands at 282 k-points) on 16 vCPUs (AMD EPYC), summing to 1.7 min.", "BoltzTraP2, band interpolation and Boltzmann transport, 2 runs (12 atoms, 5 bands): 4 s (94 irreducible k-points) and 5 s (282 irreducible k-points) on 4 vCPUs (AMD EPYC).", "Together these used 28 vCPU-minutes."]}}